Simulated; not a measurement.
{"fragment": "CH3C(O)CHC(CH2)O", "formula": "C5H6O2", "face": "MnP-type RhSi(011)", "about": "Part of a network of reactions for the thermal atomic layer deposition of RhSi on itself. The slab was cut from the crystal at rev-vdW-DF2's lattice (a = 5.570, b = 3.107, c = 6.393 Å), and is 7.0 Å thick, with its lowest 50% of atoms held and Si outermost. In rev-vdW-DF2 it had the lowest surface energy of 38 endings of 9 low-index faces that aren't polar, each in its smallest cell, at chemical potentials midway between those of the film's equilibria with its two neighbouring solids. In rev-vdW-DF2's tests of this slab with Cl, CO and an adatom, a finer k-mesh than the energies' moved an energy of adsorption by up to 0.02 eV (1.2%), and more held layers by 0.05 eV (3.8%), where the percentages are of those energies' mean size. The film is taken to be this form of the crystal, though it may grow in another, or be amorphous.", "method": "Plane-wave PAW DFT. rev-vdW-DF2 made the structures and vibrations, from starts that learned potentials proposed, and r²SCAN+rVV10, optB88-vdW and RPBE are single points on those structures. optB88-vdW is close kin to rev-vdW-DF2, so their agreement shows little, and RPBE has no dispersion, so it binds large fragments too weakly. A star marks what is adsorbed. Each fragment is alone in its cell on a clean face, where a film that grows is crowded and rough. Energies are electronic, with no zero-point energy unless they say so. The slab is Rh48Si48, with its lowest 48 atoms held, in a cell of 1.58 nm² by 22.5 Å, with a dipole correction. Its k-mesh is 2×2 shifted for structures and 2×2 shifted for energies, which are extrapolated from a Gaussian smearing of 0.2 eV. Each energy had a search for lower electronic states. rev-vdW-DF2's also tested for a magnet, and the other methods have spin only where it found one. Free molecules and solids were relaxed in rev-vdW-DF2 too, in cells and meshes of their own, and each method has one cutoff for them and the slab. Atoms count as bonded within 1.22 times the sum of their covalent radii plus 0.1 Å, and hollows of different stacking aren't told apart. Wavenumbers are with the slab held still, so by the reduced mass the stretch of a bond to one of its atoms is too low, by up to about half where that atom is much the lighter.", "search": "The learned potential PET-MAD relaxed 112 starts, which were made by docking it at random sites. It then tried 96 changes to the lowest. Another learned potential relaxed 144 more starts. DFT relaxed 5 of the proposed structures.", "known_errors": ["Against 9 binding energies of H, O and small molecules on Ru, Rh and Ir, derived from measurements, the mean absolute error was 0.33 eV (29% of the mean size) in rev-vdW-DF2, 0.49 (43%) in r²SCAN+rVV10, 0.33 (29%) in optB88-vdW and 0.29 (25%) in RPBE. In rev-vdW-DF2, all of them were too strong. RPBE's error is mostly that of NH₃ and two alkanes, which it binds too weakly or not at all. In rev-vdW-DF2, 7 differences between them of over 0.2 eV (0.61 on average) were 25% off, and 100% had the right sign. So rev-vdW-DF2 missed our pass mark (0.2 eV and 25%, with differences under 50% off and 85% right in sign). Trends between faces are barely tested. No measured case had a halogen, a precursor or a large ligand, or was on Mo or a compound.", "A random 75 early fragments were searched again, about three times as hard and from another seed. In rev-vdW-DF2 that found a state over 0.1 eV lower (3% of a mean formation energy) in 6 of them, by at most 0.8 eV. The larger ones among them had had about 50 to 65 starts on PET-MAD, where later ones have 112."], "formation_energy_eV": {"reaction": "5 CH4(g) + 2 H2O(g) → CH3C(O)CHC(CH2)O* + 9 H2(g)", "rev-vdW-DF2": 3.72, "r²SCAN+rVV10": 4.24, "optB88-vdW": 3.48, "RPBE": 5.96, "range": "2.48 eV, 57% of their mean size (0.76 eV without RPBE)", "signs": "agree"}, "in_rev-vdW-DF2": {"bonded": "C to 1 Si; O to 1 Si (×2)", "bonds_to_the_slab_Å": {"C1–Si(s)": [1.99], "O5–Si(s)": [1.79], "O13–Si(s)": [1.76]}, "own_bonds_Å": {"C1–C4": 1.47, "C4–O5": 1.34, "C4–C6": 1.43, "C6–C8": 1.4, "C8–C9": 1.49, "C8–O13": 1.33}, "bader_charge_e": -1.68, "bader_charges_e": {"C1": -0.53, "C4": 0.6, "O5": -1.3, "C6": -0.06, "C8": 0.64, "C9": 0.01, "O13": -1.33}, "work_function_eV": {"clean": 4.84, "with_it": 4.49}, "largest_move_of_a_slab_atom_Å": 0.24, "poses_and_their_eV_above_it_on_the_structures_mesh": [["C to 1 Si; O to 1 Si (×2)", 0.0], ["C to 1 Si; O to 1 Si (×2)", 0.06], ["C to 1 Si; C to 1 Rh (×3); O to 1 Si (×2)", 0.09], ["C to 1 Si; C to 1 Rh (×3); O to 1 Si (×2)", 0.15], ["C to 1 Si; C to 1 Rh (×3); O to 1 Si (×2)", 0.21]], "structure_Å": "C1 0.00 0.00 2.11; H2 0.87 -0.48 2.57; H3 -0.26 0.94 2.61; C4 -1.14 -0.92 1.96; O5 -0.89 -2.24 1.92; C6 -2.46 -0.38 1.82; H7 -2.51 0.70 1.69; C8 -3.69 -1.01 2.05; C9 -3.89 -2.35 2.65; H10 -2.96 -2.83 2.97; H11 -4.59 -2.25 3.50; H12 -4.40 -3.00 1.91; O13 -4.82 -0.35 1.78; Si(s) 0.47 0.35 0.21; Si(s) -0.84 -2.85 0.23; Si(s) -5.46 0.03 0.18"}, "run_times": ["a search for a fragment's poses with the learned potential PET-MAD (109 atoms): 841 s on 16 vCPUs (AMD EPYC).", "relaxations with a learned potential, and not DFT (109 atoms): 30 s on one shared H100.", "rev-vdW-DF2 relaxation of a slab, 6 runs (96 to 109 atoms): 34 to 157 s each on 16 vCPUs (AMD EPYC).", "rev-vdW-DF2 single point on a slab, with a search for lower electronic states, 3 runs (96 to 109 atoms): 20 to 421 s each on 16 vCPUs (AMD EPYC).", "r²SCAN+rVV10 single point on a slab, with a search for lower electronic states, 2 runs (96 to 109 atoms): 98 to 190 s each on 16 vCPUs (AMD EPYC).", "optB88-vdW single point on a slab, with a search for lower electronic states, 2 runs (96 to 109 atoms): 34 to 43 s each on 16 vCPUs (AMD EPYC).", "RPBE single point on a slab, with a search for lower electronic states, 2 runs (96 to 109 atoms): 19 to 24 s each on 16 vCPUs (AMD EPYC).", "rev-vdW-DF2 force constants of an adsorbate by finite differences in the DFT code, 3 runs (109 atoms): 411 to 572 s each on 16 vCPUs (AMD EPYC)."]}